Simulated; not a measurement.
{"formula": "La2ScAu3Ge4", "space_group": "P-4m2", "property": "orbital make-up of the electronic states", "method": {"name": "r²SCAN, with Löwdin's projections of the states", "program": "our DFT code", "known_error": "In our tests on 61 crystals, our DFT code and VASP agreed within 0.05 eV on a centre and 1 point on a share nine times in ten, but another choice of orbitals often changes a share by 10 to 60% of itself, and typically moves a centre by 0.1 eV, or by 0.3 for an early metal's d and 0.7 for a metal's p."}, "notes": ["Our DFT code projects the states on free atoms' orbitals, made orthogonal by Löwdin's method, and our own script averages over energy, so counts and shares are approximate.", "A shell's centre is the mean energy of the middle 80% of its filled states, over all its element's atoms, and its marks are the means around their 10% and 90% points. Its count includes its share of the bonds, so a formally empty shell has one too.", "Energies are from the Fermi level, and states are counted down to −12 eV, or −17 for La 5d, Sc 3d, Ge 4s and Ge 4p. A shell may have gaps between its marks, so its centre is a mean and needn't be a level. Weight in a distant band can pull a mark far out, and the centre too.", "Densities of states are of both spins, and are converged to about 5%, except beside narrow peaks and in dips. Those at the Fermi level are averaged over about 0.1 eV, so beside a steep edge they take in its tail.", "The rest of the states lies in shells that aren't named, such as most elements' outer s, or in no orbital, as between the atoms. Most metals' empty p shells aren't projected on, so their neighbours' counts and shares take in part of that weight.", "The d shells of La and Sc are wide enough to take in part of the neighbours' states, so their weight in the filled states and at the Fermi level can be too high.", "The f shell of La is empty in the free atom, so its count is mixed in from other states, and its weight in the filled states and at the Fermi level depends much on the projection.", "These states are calculated without spin–orbit coupling, which would split Au 5d."], "structure": {"cell": {"a": 4.434, "c": 10.987}, "sites": [["La", "2g", 0, 0.5, 0.2633], ["Sc", "1a", 0, 0, 0], ["Au", "1b", 0.5, 0.5, 0], ["Au", "2g", 0, 0.5, 0.6252], ["Ge", "1c", 0.5, 0.5, 0.5], ["Ge", "1d", 0, 0, 0.5], ["Ge", "2g", 0, 0.5, 0.8573]], "relaxed_in": "r²SCAN", "starting_structure": "a calculated one from the Alexandria database"}, "values": {"filled_shells": {"La 5d": {"electrons_per_atom": 2.1, "centre_eV": -2.92, "lower_mark_eV": -8.1, "upper_mark_eV": -0.7}, "La 4f": {"electrons_per_atom": 0.2, "centre_eV": -1.96, "lower_mark_eV": -5.9, "upper_mark_eV": -0.4}, "Sc 3d": {"electrons_per_atom": 1.8, "centre_eV": -2.08, "lower_mark_eV": -6.6, "upper_mark_eV": -0.5}, "Au 5d": {"electrons_per_atom": 9.5, "centre_eV": -5.57, "lower_mark_eV": -6.8, "upper_mark_eV": -3.8}, "Ge 4s": {"electrons_per_atom": 1.5, "centre_eV": -8.8, "lower_mark_eV": -11.0, "upper_mark_eV": -3.1}, "Ge 4p": {"electrons_per_atom": 3.0, "centre_eV": -3.29, "lower_mark_eV": -6.8, "upper_mark_eV": -1.0}}, "states_at_the_fermi_level_per_eV_per_atom": 0.23, "mean_states_per_eV_per_atom_in_ranges_from_the_fermi_level": {"−1.5 to 0 eV": 0.38, "−0.3 to 0 eV": 0.2, "0 to 0.3 eV": 0.39, "0 to 1.5 eV": 0.71}, "shares_at_the_fermi_level_percent": {"La 5d": 35, "Ge 4p": 28, "Sc 3d": 12, "Au 5d": 10, "Ge 4s": 5, "La 4f": 4, "the rest": 7}, "states_at_the_fermi_level_per_eV_per_atom_of_its_element": {"La 5d": 0.4, "La 4f": 0.042, "Sc 3d": 0.28, "Au 5d": 0.078, "Ge 4s": 0.027, "Ge 4p": 0.16}}, "ground_state": {"method": "r²SCAN", "program": "our DFT code", "energy_above_hull_meV_per_atom": 75, "magnetic_order": "none"}, "notes_on_the_results": {"notes": ["Within 1.5 eV of the Fermi level the density of states, per eV and atom and averaged over about 0.1 eV, is highest (2.78) at the upper end of that range. Within 1.5 eV of the Fermi level it is lowest (0.16) at −0.10 eV."]}, "run_times": {"this_property": ["Our DFT code, r²SCAN single point with density of states (10 atoms, 256 k-points, 1,350-point k-mesh for the density of states): 33 s on 16 vCPUs (AMD EPYC)."]}}